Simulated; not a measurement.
{"series": "Ions by the loss of Cl from WClₙ(OH), in the gas", "what_changes": "the number of Cl ligands, n", "about": "These values are gathered from the members' own records, and the series may have further members that aren't given here. A pair of members is compared in the methods that have both. The methods disagree on it if two put it in opposite orders, each by more than any stated margin, and it's otherwise too close to tell if one is within that margin. Signs are counted likewise. A percentage is null where the mean size is within the margin. Agreement between methods doesn't show that they're right.", "quantities": [{"quantity": "the threshold at 0 K of dissociative attachment, with the electron on what is lost, in eV", "methods_and_checks": ["A threshold is the least energy that an electron has to bring for the parts at rest, with no barrier or resonance calculated, and a negative one means that the step gives out energy. Single points in PySCF, in a triple-zeta basis with diffuse functions (quadruple zeta for CCSD(T)), on ωB97X-D3(BJ) structures, with a shared spin–orbit shift and, unless the value is vertical, zero-point energy. A member may never have been made. Each ion has the lowest form that any start reached. Other isomers weren't searched for, and may lie lower. Thresholds of attachment aren't checked against measurements."], "members": [{"member": "e⁻ + WCl(OH) → W(OH) + Cl⁻", "note": "The methods disagree on the spin of WCl(OH): the quintet is lower in PBE0-D3(BJ) and r²SCAN-D4, by up to 0.24 eV. The relaxed WCl(OH) is taken as the triplet in every method. The methods disagree on the spin of WCl(OH): the singlet is lower in r²SCAN-D4, by up to 0.13 eV. The relaxed WCl(OH) is taken as the triplet in every method. Its own record has more doubts.", "ωB97M-V": 1.33, "PBE0-D3(BJ)": 1.32, "r²SCAN-D4": 1.29, "B2GP-PLYP-D3(BJ)": 1.45, "CCSD(T)": 1.25}, {"member": "e⁻ + WCl2(OH) → WCl(OH) + Cl⁻", "note": "The methods disagree on the spin of WCl(OH): the quintet is lower in PBE0-D3(BJ) and r²SCAN-D4, by up to 0.24 eV. The relaxed WCl(OH) is taken as the triplet in every method. The methods disagree on the spin of WCl(OH): the singlet is lower in r²SCAN-D4, by up to 0.13 eV. The relaxed WCl(OH) is taken as the triplet in every method.", "ωB97M-V": 0.53, "PBE0-D3(BJ)": 1.0, "r²SCAN-D4": 1.18, "B2GP-PLYP-D3(BJ)": 0.72, "CCSD(T)": 0.67}, {"member": "e⁻ + WCl3(OH) → WCl2(OH) + Cl⁻", "ωB97M-V": 0.18, "PBE0-D3(BJ)": 0.25, "r²SCAN-D4": 0.33, "B2GP-PLYP-D3(BJ)": 0.32, "CCSD(T)": 0.15}, {"member": "e⁻ + WCl4(OH) → WCl3(OH) + Cl⁻", "ωB97M-V": -0.5, "PBE0-D3(BJ)": -0.31, "r²SCAN-D4": -0.18, "B2GP-PLYP-D3(BJ)": -0.22, "CCSD(T)": -0.36}, {"member": "e⁻ + WCl5(OH) → WCl4(OH) + Cl⁻", "ωB97M-V": -1.7, "PBE0-D3(BJ)": -1.36, "r²SCAN-D4": -1.13, "B2GP-PLYP-D3(BJ)": -1.22, "CCSD(T)": -1.45}], "agreement": {"margin": 0.05, "all methods": {"on_each_member's_sign": {"agree": 5, "disagree": 0}, "on_each_pair's_order": {"agree": 10, "disagree": 0}}, "PBE0-D3(BJ) against ωB97M-V": {"on_each_member's_sign": {"agree": 5, "disagree": 0}, "on_each_pair's_order": {"agree": 10, "disagree": 0}, "mean_difference": 0.212, "mean_absolute_difference_as_percent_of_the_mean_size": 25.5, "mean_absolute_difference_in_changes_between_members_as_percent_of_their_mean_size": 17.3}, "r²SCAN-D4 against ωB97M-V": {"on_each_member's_sign": {"agree": 5, "disagree": 0}, "on_each_pair's_order": {"agree": 10, "disagree": 0}, "mean_difference": 0.33, "mean_absolute_difference_as_percent_of_the_mean_size": 40.8, "mean_absolute_difference_in_changes_between_members_as_percent_of_their_mean_size": 25.4}, "B2GP-PLYP-D3(BJ) against ωB97M-V": {"on_each_member's_sign": {"agree": 5, "disagree": 0}, "on_each_pair's_order": {"agree": 10, "disagree": 0}, "mean_difference": 0.242, "mean_absolute_difference_as_percent_of_the_mean_size": 28.5, "mean_absolute_difference_in_changes_between_members_as_percent_of_their_mean_size": 12.1}, "CCSD(T) against ωB97M-V": {"on_each_member's_sign": {"agree": 5, "disagree": 0}, "on_each_pair's_order": {"agree": 10, "disagree": 0}, "mean_difference": 0.084, "mean_absolute_difference_as_percent_of_the_mean_size": 15.1, "mean_absolute_difference_in_changes_between_members_as_percent_of_their_mean_size": 11.7}}}, {"quantity": "the threshold at 0 K of dissociative ionisation, in eV", "methods_and_checks": ["A threshold is the least energy that an electron has to bring for the parts at rest, with no barrier or resonance calculated, and a negative one means that the step gives out energy. Single points in PySCF, in a triple-zeta basis with diffuse functions (quadruple zeta for CCSD(T)), on ωB97X-D3(BJ) structures, with a shared spin–orbit shift and, unless the value is vertical, zero-point energy. A member may never have been made. Each ion has the lowest form that any start reached. Other isomers weren't searched for, and may lie lower. The check that follows covers only the members that are marked as within it. On 16 measured thresholds of dissociative ionisation (of halomethanes, three hydrides and three carbonyls), ωB97M-V is off by a mean of 0.25 eV (2.1%), which passes the limit of 3% that was set beforehand, as do its trends."], "members": [{"member": "e⁻ + WCl(OH) → W(OH)⁺ + Cl + 2 e⁻", "note": "The methods disagree on the spin of WCl(OH): the quintet is lower in PBE0-D3(BJ) and r²SCAN-D4, by up to 0.24 eV. The relaxed WCl(OH) is taken as the triplet in every method. The methods disagree on the spin of WCl(OH): the singlet is lower in r²SCAN-D4, by up to 0.13 eV. The relaxed WCl(OH) is taken as the triplet in every method.", "ωB97M-V": 12.42, "PBE0-D3(BJ)": 11.99, "r²SCAN-D4": 11.89, "B2GP-PLYP-D3(BJ)": 12.3, "CCSD(T)": 12.2}, {"member": "e⁻ + WCl2(OH) → WCl(OH)⁺ + Cl + 2 e⁻", "ωB97M-V": 11.84, "PBE0-D3(BJ)": 11.81, "r²SCAN-D4": 11.81, "B2GP-PLYP-D3(BJ)": 11.74, "CCSD(T)": 11.69}, {"member": "e⁻ + WCl3(OH) → WCl2(OH)⁺ + Cl + 2 e⁻", "note": "The singlet of WCl2(OH)⁺ lies too close to its triplet to be sure of its spin.", "ωB97M-V": 11.47, "PBE0-D3(BJ)": 11.43, "r²SCAN-D4": 11.45, "B2GP-PLYP-D3(BJ)": 11.4, "CCSD(T)": 11.37}, {"member": "e⁻ + WCl4(OH) → WCl3(OH)⁺ + Cl + 2 e⁻", "ωB97M-V": 10.87, "PBE0-D3(BJ)": 10.83, "r²SCAN-D4": 10.86, "B2GP-PLYP-D3(BJ)": 10.82, "CCSD(T)": 10.84}, {"member": "e⁻ + WCl5(OH) → WCl4(OH)⁺ + Cl + 2 e⁻", "ωB97M-V": 10.44, "PBE0-D3(BJ)": 10.47, "r²SCAN-D4": 10.55, "B2GP-PLYP-D3(BJ)": 10.45, "CCSD(T)": 10.44}], "agreement": {"margin": 0.05, "all methods": {"on_each_member's_sign": {"agree": 5, "disagree": 0}, "on_each_pair's_order": {"agree": 10, "disagree": 0}}, "PBE0-D3(BJ) against ωB97M-V": {"on_each_member's_sign": {"agree": 5, "disagree": 0}, "on_each_pair's_order": {"agree": 10, "disagree": 0}, "mean_difference": -0.102, "mean_absolute_difference_as_percent_of_the_mean_size": 1.0, "mean_absolute_difference_in_changes_between_members_as_percent_of_their_mean_size": 18.9}, "r²SCAN-D4 against ωB97M-V": {"on_each_member's_sign": {"agree": 5, "disagree": 0}, "on_each_pair's_order": {"agree": 10, "disagree": 0}, "mean_difference": -0.096, "mean_absolute_difference_as_percent_of_the_mean_size": 1.2, "mean_absolute_difference_in_changes_between_members_as_percent_of_their_mean_size": 26.4}, "B2GP-PLYP-D3(BJ) against ωB97M-V": {"on_each_member's_sign": {"agree": 5, "disagree": 0}, "on_each_pair's_order": {"agree": 10, "disagree": 0}, "mean_difference": -0.066, "mean_absolute_difference_as_percent_of_the_mean_size": 0.6, "mean_absolute_difference_in_changes_between_members_as_percent_of_their_mean_size": 6.3}, "CCSD(T) against ωB97M-V": {"on_each_member's_sign": {"agree": 5, "disagree": 0}, "on_each_pair's_order": {"agree": 10, "disagree": 0}, "mean_difference": -0.1, "mean_absolute_difference_as_percent_of_the_mean_size": 0.9, "mean_absolute_difference_in_changes_between_members_as_percent_of_their_mean_size": 11.4}}}, {"quantity": "the threshold at 0 K of dissociative attachment, with the electron on what remains, in eV", "methods_and_checks": ["A threshold is the least energy that an electron has to bring for the parts at rest, with no barrier or resonance calculated, and a negative one means that the step gives out energy. Single points in PySCF, in a triple-zeta basis with diffuse functions (quadruple zeta for CCSD(T)), on ωB97X-D3(BJ) structures, with a shared spin–orbit shift and, unless the value is vertical, zero-point energy. A member may never have been made. Each ion has the lowest form that any start reached. Other isomers weren't searched for, and may lie lower. Thresholds of attachment aren't checked against measurements."], "members": [{"member": "e⁻ + WCl(OH) → W(OH)⁻ + Cl", "note": "The methods disagree on the spin of WCl(OH): the quintet is lower in PBE0-D3(BJ) and r²SCAN-D4, by up to 0.24 eV. The relaxed WCl(OH) is taken as the triplet in every method. The methods disagree on the spin of WCl(OH): the singlet is lower in r²SCAN-D4, by up to 0.13 eV. The relaxed WCl(OH) is taken as the triplet in every method.", "ωB97M-V": 4.09, "PBE0-D3(BJ)": 3.9, "r²SCAN-D4": 3.85, "B2GP-PLYP-D3(BJ)": 4.17, "CCSD(T)": 3.85}, {"member": "e⁻ + WCl2(OH) → WCl(OH)⁻ + Cl", "ωB97M-V": 2.99, "PBE0-D3(BJ)": 3.29, "r²SCAN-D4": 3.49, "B2GP-PLYP-D3(BJ)": 3.1, "CCSD(T)": 2.93}, {"member": "e⁻ + WCl3(OH) → WCl2(OH)⁻ + Cl", "note": "The methods disagree on the spin of WCl2(OH)⁻: the quintet is lower in PBE0-D3(BJ) and r²SCAN-D4, by up to 0.08 eV. The relaxed WCl2(OH)⁻ is taken as the triplet in every method.", "ωB97M-V": 2.51, "PBE0-D3(BJ)": 2.66, "r²SCAN-D4": 2.76, "B2GP-PLYP-D3(BJ)": 2.52, "CCSD(T)": 2.32}, {"member": "e⁻ + WCl4(OH) → WCl3(OH)⁻ + Cl", "ωB97M-V": 0.97, "PBE0-D3(BJ)": 1.21, "r²SCAN-D4": 1.48, "B2GP-PLYP-D3(BJ)": 1.31, "CCSD(T)": 1.02}, {"member": "e⁻ + WCl5(OH) → WCl4(OH)⁻ + Cl", "note": "CCSD(T) is unsure, since its triples move it by 0.84 eV for this value.", "ωB97M-V": -1.39, "PBE0-D3(BJ)": -0.88, "r²SCAN-D4": -0.44, "B2GP-PLYP-D3(BJ)": -0.74, "CCSD(T)": -1.14}], "agreement": {"margin": 0.05, "all methods": {"on_each_member's_sign": {"agree": 5, "disagree": 0}, "on_each_pair's_order": {"agree": 10, "disagree": 0}}, "PBE0-D3(BJ) against ωB97M-V": {"on_each_member's_sign": {"agree": 5, "disagree": 0}, "on_each_pair's_order": {"agree": 10, "disagree": 0}, "mean_difference": 0.202, "mean_absolute_difference_as_percent_of_the_mean_size": 11.6, "mean_absolute_difference_in_changes_between_members_as_percent_of_their_mean_size": 11.9}, "r²SCAN-D4 against ωB97M-V": {"on_each_member's_sign": {"agree": 5, "disagree": 0}, "on_each_pair's_order": {"agree": 10, "disagree": 0}, "mean_difference": 0.394, "mean_absolute_difference_as_percent_of_the_mean_size": 20.5, "mean_absolute_difference_in_changes_between_members_as_percent_of_their_mean_size": 20.3}, "B2GP-PLYP-D3(BJ) against ωB97M-V": {"on_each_member's_sign": {"agree": 5, "disagree": 0}, "on_each_pair's_order": {"agree": 10, "disagree": 0}, "mean_difference": 0.238, "mean_absolute_difference_as_percent_of_the_mean_size": 10.0, "mean_absolute_difference_in_changes_between_members_as_percent_of_their_mean_size": 11.9}, "CCSD(T) against ωB97M-V": {"on_each_member's_sign": {"agree": 5, "disagree": 0}, "on_each_pair's_order": {"agree": 10, "disagree": 0}, "mean_difference": -0.038, "mean_absolute_difference_as_percent_of_the_mean_size": 6.6, "mean_absolute_difference_in_changes_between_members_as_percent_of_their_mean_size": 9.4}}}]}